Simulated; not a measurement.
{"material": "amorphous Si₀.₈Ta₀.₂O₁.₂₈N₀.₅₅ on GaN", "family": "amorphous insulators on GaN and silicon carbide", "design": {"channel": "GaN", "host": "Si", "guest": "Ta", "share": 0.2, "nitrogen": 0.3}, "what": "one periodic stack of amorphous Si₀.₈Ta₀.₂O₁.₂₈N₀.₅₅ and GaN(0001), with two interfaces", "formula": "Ga120Ta9H18N147O63Si36", "method": "Quenched from the melt with the learned potential PET-MAD, and partly relaxed in r²SCAN with the channel's inner planes held. The barriers use this stack's line-up, HSE06 edges for the channel, and dielectric-dependent PBE0 edges for the vibrating glass. The channel is two mirrored halves, whose backs are capped with hydrogen and face each other across a gap.", "check_against_measurements": {"summary": "Barriers for holes were compared with 18 photoemission values from three groups, mostly of simple oxides on GaN. A change of insulator within one group's values was 0.63 eV off, against 1.03 eV for predicting no change, but among the metal oxides alone it was hardly better than predicting no change. Barriers for electrons failed the same check (1.6 eV off, no better than no change), and oxynitrides, the interface's own dipole and the other properties are unchecked.", "properties": {"barrier for holes": {"bar": "missed, with an error in a change of 0.63 eV, where 0.5 was allowed and predicting no change gives 1.03", "least_change_taken_as_resolved": "0.65 eV"}}, "failed": {"barrier for electrons": "an error in a change of 1.63 eV, against a bar of 0.50 and 1.60 for predicting no change"}}, "known_limit": "Against 12 measured cases on GaN and SiC, ten of this method's conduction edges were within about 0.8 eV, as often high as low. MgO's was about 3 eV too low, and that of an oxide of Al and Ti 1.5 eV too high. So a change in the barrier for electrons between insulators was no better than predicting none.", "caveats": ["By our own rule, a cell is partly crystallised if its cations' strongest Bragg peak is over half a perfect crystal's. Glassy ones have 0.15 to 0.4 of it, and some lie between.", "The hybrid's gaps of these glasses can miss those of real films by about 2 eV either way. Silica's is 9.9 eV against a measured 8.9 (Afanas'ev and Stesmans, 2000), and MgO's barriers on GaN are 2.3 eV for holes and 0.1 for electrons, against a measured 1.2 and 2.8 (Supardan and colleagues, 2019)."], "against_photoemission": "This very pair wasn't compared. In the check's SiO₂ on GaN, the barrier for holes is within 0.1 eV of the median of 2 series of measurements (whose values span 1.2 eV). Nitrogen moves the valence edge, and this design may miss by another amount.", "quench_ps": 13.8, "partly_crystallised": false, "strongest_bragg_peak_of_the_cations": 0.206, "barriers_ev": {"electrons": 2.08, "holes": 0.712}, "r2scan_gap_at_one_k_point_ev": 1.779, "largest_force_left_ev_angstrom": 0.034, "structure_from_learned_potential": {"lattice_angstrom": [[9.567, 5.524, 0.0], [-9.567, 5.524, 0.0], [0.0, 0.0, 46.842]], "sites_fractional": [["Ga", 0.0006, 0.5009, 0.5927], ["Ga", 0.1629, 0.8394, 0.5981], ["Ga", 0.9968, 0.0109, 0.6009], ["Ga", 0.1702, 0.3369, 0.5987], ["Ga", 0.3339, 0.6651, 0.601], ["Ga", 0.3377, 0.1743, 0.5985], ["Ga", 0.5071, 0.5044, 0.5987], ["Ga", 0.6626, 0.8365, 0.598], ["Ga", 0.4926, 0.9953, 0.5999], ["Ga", 0.6655, 0.3334, 0.5991], ["Ga", 0.8352, 0.6789, 0.5973], ["Ga", 0.8295, 0.1719, 0.598], ["N", 0.1676, 0.67, 0.5863], ["N", 0.3306, 0.0033, 0.5856], ["N", 0.1686, 0.1711, 0.5856], ["N", 0.3369, 0.5013, 0.5857], ["N", 0.4936, 0.8308, 0.5842], ["N", 0.5051, 0.3377, 0.5838], ["N", 0.6695, 0.6725, 0.5838], ["N", 0.8281, 0.0048, 0.5849], ["N", 0.6606, 0.1659, 0.5854], ["N", 0.834, 0.5057, 0.5873], ["N", 0.9981, 0.8443, 0.5846], ["N", 0.0019, 0.3352, 0.5842], ["Ga", 0.1695, 0.669, 0.5433], ["Ga", 0.334, 0.0012, 0.5438], ["Ga", 0.1669, 0.1667, 0.5439], ["Ga", 0.3343, 0.5005, 0.5439], ["Ga", 0.4994, 0.8331, 0.5435], ["Ga", 0.5003, 0.3338, 0.5431], ["Ga", 0.6663, 0.6674, 0.5429], ["Ga", 0.8326, 0.9999, 0.5436], ["Ga", 0.6651, 0.1656, 0.5437], ["Ga", 0.8315, 0.5004, 0.5431], ["Ga", 0.9998, 0.8357, 0.5433], ["Ga", 0.0004, 0.3317, 0.5424], ["N", 0.0, 0.5, 0.5299], ["N", 0.1667, 0.8333, 0.5299], ["N", 0.0, 0.0, 0.5299], ["N", 0.1667, 0.3333, 0.5299], ["N", 0.3333, 0.6667, 0.5299], ["N", 0.3333, 0.1667, 0.5299], ["N", 0.5, 0.5, 0.5299], ["N", 0.6667, 0.8333, 0.5299], ["N", 0.5, 0.0, 0.5299], ["N", 0.6667, 0.3333, 0.5299], ["N", 0.8333, 0.6667, 0.5299], ["N", 0.8333, 0.1667, 0.5299], ["Ga", 0.0, 0.5, 0.4881], ["Ga", 0.1667, 0.8333, 0.4881], ["Ga", 0.0, 0.0, 0.4881], ["Ga", 0.1667, 0.3333, 0.4881], ["Ga", 0.3333, 0.6667, 0.4881], ["Ga", 0.3333, 0.1667, 0.4881], ["Ga", 0.5, 0.5, 0.4881], ["Ga", 0.6667, 0.8333, 0.4881], ["Ga", 0.5, 0.0, 0.4881], ["Ga", 0.6667, 0.3333, 0.4881], ["Ga", 0.8333, 0.6667, 0.4881], ["Ga", 0.8333, 0.1667, 0.4881], ["N", 0.1667, 0.6667, 0.4744], ["N", 0.3333, 1.0, 0.4744], ["N", 0.1667, 0.1667, 0.4744], ["N", 0.3333, 0.5, 0.4744], ["N", 0.5, 0.8333, 0.4744], ["N", 0.5, 0.3333, 0.4744], ["N", 0.6667, 0.6667, 0.4744], ["N", 0.8333, 1.0, 0.4744], ["N", 0.6667, 0.1667, 0.4744], ["N", 0.8333, 0.5, 0.4744], ["N", 0.0, 0.8333, 0.4744], ["N", 1.0, 0.3333, 0.4744], ["Ga", 0.1667, 0.6667, 0.4326], ["Ga", 0.3333, 1.0, 0.4326], ["Ga", 0.1667, 0.1667, 0.4326], ["Ga", 0.3333, 0.5, 0.4326], ["Ga", 0.5, 0.8333, 0.4326], ["Ga", 0.5, 0.3333, 0.4326], ["Ga", 0.6667, 0.6667, 0.4326], ["Ga", 0.8333, 1.0, 0.4326], ["Ga", 0.6667, 0.1667, 0.4326], ["Ga", 0.8333, 0.5, 0.4326], ["Ga", 0.0, 0.8333, 0.4326], ["Ga", 1.0, 0.3333, 0.4326], ["N", 0.0, 0.5, 0.419], ["N", 0.1667, 0.8333, 0.419], ["N", 0.0, 0.0, 0.419], ["N", 0.1667, 0.3333, 0.419], ["N", 0.3333, 0.6667, 0.419], ["N", 0.3333, 0.1667, 0.419], ["N", 0.5, 0.5, 0.419], ["N", 0.6667, 0.8333, 0.419], ["N", 0.5, 0.0, 0.419], ["N", 0.6667, 0.3333, 0.419], ["N", 0.8333, 0.6667, 0.419], ["N", 0.8333, 0.1667, 0.419], ["Ga", 0.0, 0.5, 0.3772], ["Ga", 0.1667, 0.8333, 0.3772], ["Ga", 0.0, 0.0, 0.3772], ["Ga", 0.1667, 0.3333, 0.3772], ["Ga", 0.3333, 0.6667, 0.3772], ["Ga", 0.3333, 0.1667, 0.3772], ["Ga", 0.5, 0.5, 0.3772], ["Ga", 0.6667, 0.8333, 0.3772], ["Ga", 0.5, 0.0, 0.3772], ["Ga", 0.6667, 0.3333, 0.3772], ["Ga", 0.8333, 0.6667, 0.3772], ["Ga", 0.8333, 0.1667, 0.3772], ["N", 0.1667, 0.6667, 0.3635], ["N", 0.3333, 1.0, 0.3635], ["N", 0.1667, 0.1667, 0.3635], ["N", 0.3333, 0.5, 0.3635], ["N", 0.5, 0.8333, 0.3635], ["N", 0.5, 0.3333, 0.3635], ["N", 0.6667, 0.6667, 0.3635], ["N", 0.8333, 1.0, 0.3635], ["N", 0.6667, 0.1667, 0.3635], ["N", 0.8333, 0.5, 0.3635], ["N", 0.0, 0.8333, 0.3635], ["N", 1.0, 0.3333, 0.3635], ["H", 0.3333, 1.0, 0.3418], ["H", 0.1667, 0.1667, 0.3418], ["H", 0.3333, 0.5, 0.3418], ["H", 0.5, 0.8333, 0.3418], ["H", 0.6667, 0.6667, 0.3418], ["H", 0.6667, 0.1667, 0.3418], ["H", 0.8333, 0.5, 0.3418], ["H", 0.0, 0.8333, 0.3418], ["H", 1.0, 0.3333, 0.3418], ["Ga", 0.024, 0.5092, 0.9995], ["Ga", 0.1677, 0.8343, 0.0028], ["Ga", 0.0108, 0.0061, 0.998], ["Ga", 0.1838, 0.3395, 0.9969], ["Ga", 0.3239, 0.6614, 0.9999], ["Ga", 0.3463, 0.1622, 0.0004], ["Ga", 0.5129, 0.497, 0.0038], ["Ga", 0.6665, 0.8365, 0.9987], ["Ga", 0.4976, 0.0179, 0.9994], ["Ga", 0.6574, 0.3346, 0.0007], ["Ga", 0.8446, 0.6782, 0.9971], ["Ga", 0.8459, 0.1753, 0.0006], ["N", 0.1706, 0.6733, 0.0175], ["N", 0.3294, 0.9946, 0.0171], ["N", 0.1785, 0.1719, 0.0123], ["N", 0.346, 0.5049, 0.0128], ["N", 0.4984, 0.8395, 0.0093], ["N", 0.4966, 0.3284, 0.0183], ["N", 0.6736, 0.6745, 0.0127], ["N", 0.8374, 0.0011, 0.0115], ["N", 0.6776, 0.1738, 0.0132], ["N", 0.8431, 0.504, 0.0103], ["N", 0.0033, 0.8399, 0.0147], ["N", 0.0156, 0.3386, 0.0131], ["Ga", 0.1667, 0.6676, 0.0573], ["Ga", 0.3324, 0.9993, 0.057], ["Ga", 0.1689, 0.1677, 0.0544], ["Ga", 0.3339, 0.4997, 0.0551], ["Ga", 0.4991, 0.8344, 0.0541], ["Ga", 0.4991, 0.3318, 0.0579], ["Ga", 0.6689, 0.6686, 0.0552], ["Ga", 0.8347, 0.9999, 0.0546], ["Ga", 0.6681, 0.1678, 0.0552], ["Ga", 0.8356, 0.5015, 0.0538], ["Ga", 0.0004, 0.8343, 0.0555], ["Ga", 0.0028, 0.3348, 0.055], ["N", 0.0, 0.5, 0.0691], ["N", 0.1667, 0.8333, 0.0691], ["N", 0.0, 0.0, 0.0691], ["N", 0.1667, 0.3333, 0.0691], ["N", 0.3333, 0.6667, 0.0691], ["N", 0.3333, 0.1667, 0.0691], ["N", 0.5, 0.5, 0.0691], ["N", 0.6667, 0.8333, 0.0691], ["N", 0.5, 0.0, 0.0691], ["N", 0.6667, 0.3333, 0.0691], ["N", 0.8333, 0.6667, 0.0691], ["N", 0.8333, 0.1667, 0.0691], ["Ga", 0.0, 0.5, 0.1109], ["Ga", 0.1667, 0.8333, 0.1109], ["Ga", 0.0, 0.0, 0.1109], ["Ga", 0.1667, 0.3333, 0.1109], ["Ga", 0.3333, 0.6667, 0.1109], ["Ga", 0.3333, 0.1667, 0.1109], ["Ga", 0.5, 0.5, 0.1109], ["Ga", 0.6667, 0.8333, 0.1109], ["Ga", 0.5, 0.0, 0.1109], ["Ga", 0.6667, 0.3333, 0.1109], ["Ga", 0.8333, 0.6667, 0.1109], ["Ga", 0.8333, 0.1667, 0.1109], ["N", 0.1667, 0.6667, 0.1246], ["N", 0.3333, 1.0, 0.1246], ["N", 0.1667, 0.1667, 0.1246], ["N", 0.3333, 0.5, 0.1246], ["N", 0.5, 0.8333, 0.1246], ["N", 0.5, 0.3333, 0.1246], ["N", 0.6667, 0.6667, 0.1246], ["N", 0.8333, 1.0, 0.1246], ["N", 0.6667, 0.1667, 0.1246], ["N", 0.8333, 0.5, 0.1246], ["N", 0.0, 0.8333, 0.1246], ["N", 1.0, 0.3333, 0.1246], ["Ga", 0.1667, 0.6667, 0.1663], ["Ga", 0.3333, 1.0, 0.1663], ["Ga", 0.1667, 0.1667, 0.1663], ["Ga", 0.3333, 0.5, 0.1663], ["Ga", 0.5, 0.8333, 0.1663], ["Ga", 0.5, 0.3333, 0.1663], ["Ga", 0.6667, 0.6667, 0.1663], ["Ga", 0.8333, 1.0, 0.1663], ["Ga", 0.6667, 0.1667, 0.1663], ["Ga", 0.8333, 0.5, 0.1663], ["Ga", 0.0, 0.8333, 0.1663], ["Ga", 1.0, 0.3333, 0.1663], ["N", 0.0, 0.5, 0.18], ["N", 0.1667, 0.8333, 0.18], ["N", 0.0, 0.0, 0.18], ["N", 0.1667, 0.3333, 0.18], ["N", 0.3333, 0.6667, 0.18], ["N", 0.3333, 0.1667, 0.18], ["N", 0.5, 0.5, 0.18], ["N", 0.6667, 0.8333, 0.18], ["N", 0.5, 0.0, 0.18], ["N", 0.6667, 0.3333, 0.18], ["N", 0.8333, 0.6667, 0.18], ["N", 0.8333, 0.1667, 0.18], ["Ga", 0.0, 0.5, 0.2218], ["Ga", 0.1667, 0.8333, 0.2218], ["Ga", 0.0, 0.0, 0.2218], ["Ga", 0.1667, 0.3333, 0.2218], ["Ga", 0.3333, 0.6667, 0.2218], ["Ga", 0.3333, 0.1667, 0.2218], ["Ga", 0.5, 0.5, 0.2218], ["Ga", 0.6667, 0.8333, 0.2218], ["Ga", 0.5, 0.0, 0.2218], ["Ga", 0.6667, 0.3333, 0.2218], ["Ga", 0.8333, 0.6667, 0.2218], ["Ga", 0.8333, 0.1667, 0.2218], ["N", 0.1667, 0.6667, 0.2354], ["N", 0.3333, 1.0, 0.2354], ["N", 0.1667, 0.1667, 0.2354], ["N", 0.3333, 0.5, 0.2354], ["N", 0.5, 0.8333, 0.2354], ["N", 0.5, 0.3333, 0.2354], ["N", 0.6667, 0.6667, 0.2354], ["N", 0.8333, 1.0, 0.2354], ["N", 0.6667, 0.1667, 0.2354], ["N", 0.8333, 0.5, 0.2354], ["N", 0.0, 0.8333, 0.2354], ["N", 1.0, 0.3333, 0.2354], ["H", 0.3333, 1.0, 0.2572], ["H", 0.1667, 0.1667, 0.2572], ["H", 0.3333, 0.5, 0.2572], ["H", 0.5, 0.8333, 0.2572], ["H", 0.6667, 0.6667, 0.2572], ["H", 0.6667, 0.1667, 0.2572], ["H", 0.8333, 0.5, 0.2572], ["H", 0.0, 0.8333, 0.2572], ["H", 1.0, 0.3333, 0.2572], ["N", 0.8752, 0.2473, 0.8548], ["O", 0.0973, 0.7889, 0.7459], ["O", 0.0544, 0.504, 0.8692], ["O", 0.8042, 0.669, 0.7245], ["Si", 0.5012, 0.5308, 0.8764], ["O", 0.6423, 0.026, 0.7271], ["Ta", 0.3549, 0.3492, 0.7114], ["N", 0.1885, 0.5743, 0.9681], ["O", 0.4038, 0.5342, 0.9023], ["O", 0.887, 0.0034, 0.7319], ["Si", 0.1537, 0.8118, 0.8362], ["O", 0.4736, 0.4827, 0.7853], ["N", 0.0532, 0.4211, 0.8128], ["N", 0.6301, 0.7962, 0.6373], ["Si", 0.7163, 0.7838, 0.844], ["Ta", 0.2499, 0.4969, 0.9293], ["Si", 0.9398, 0.7884, 0.8014], ["O", 0.7889, 0.2729, 0.7993], ["Si", 0.7453, 0.75, 0.9381], ["N", 0.7305, 0.4314, 0.7612], ["O", 0.8498, 0.3228, 0.9195], ["O", 0.8298, 0.506, 0.9477], ["Si", 0.744, 0.2824, 0.7668], ["O", 0.5347, 0.4008, 0.876], ["N", 0.2186, 0.3477, 0.9552], ["Si", 0.4553, 0.9867, 0.6727], ["O", 0.8298, 0.7655, 0.8261], ["Si", 0.6654, 0.4621, 0.942], ["O", 0.1006, 0.8919, 0.9123], ["O", 0.6076, 0.4521, 0.9738], ["O", 0.956, 0.1329, 0.8163], ["N", 0.1533, 0.8193, 0.962], ["Si", 0.0401, 0.3489, 0.8726], ["O", 0.5262, 0.5052, 0.7256], ["O", 0.2633, 0.4035, 0.7424], ["O", 0.0851, 0.599, 0.9233], ["O", 0.2101, 0.7162, 0.8217], ["O", 0.3096, 0.4537, 0.6845], ["O", 0.6436, 0.8156, 0.953], ["N", 0.3692, 0.7623, 0.9342], ["O", 0.8902, 0.1945, 0.9616], ["Si", 0.1967, 0.0066, 0.69], ["Si", 0.6161, 0.9008, 0.8009], ["O", 0.9227, 0.6421, 0.7912], ["O", 0.845, 0.2656, 0.7444], ["Si", 0.9725, 0.5162, 0.6887], ["N", 0.3035, 0.9523, 0.6858], ["N", 0.4757, 0.9455, 0.6379], ["O", 0.4987, 0.8631, 0.684], ["O", 0.3939, 0.073, 0.9133], ["Si", 0.9411, 0.5566, 0.8642], ["O", 0.6103, 0.876, 0.9008], ["Si", 0.7986, 0.1675, 0.9324], ["O", 0.1279, 0.6037, 0.77], ["O", 0.8411, 0.4641, 0.8383], ["O", 0.3196, 0.1795, 0.8587], ["N", 0.6411, 0.7697, 0.7396], ["Si", 0.2054, 0.7127, 0.9474], ["Ta", 0.9764, 0.2045, 0.6585], ["N", 0.5644, 0.5092, 0.6372], ["O", 0.0343, 0.9018, 0.6812], ["N", 0.0038, 0.558, 0.7234], ["O", 0.6453, 0.677, 0.8703], ["Ta", 0.5091, 0.8461, 0.7386], ["Si", 0.7299, 0.2373, 0.6635], ["Si", 0.666, 0.6748, 0.6501], ["Si", 0.5158, 0.1466, 0.9384], ["Si", 0.2381, 0.5072, 0.6608], ["O", 0.9542, 0.6321, 0.6714], ["N", 0.4698, 0.1409, 0.9726], ["Si", 0.4919, 0.8075, 0.6506], ["O", 0.5732, 0.1747, 0.7694], ["N", 0.1041, 0.3616, 0.9068], ["N", 0.7879, 0.1226, 0.6772], ["O", 0.846, 0.2615, 0.6346], ["N", 0.3422, 0.6517, 0.642], ["Si", 0.6525, 0.6533, 0.7176], ["O", 0.3969, 0.266, 0.7484], ["O", 0.4862, 0.3426, 0.6845], ["N", 0.064, 0.0327, 0.9576], ["O", 0.6706, 0.0253, 0.8243], ["N", 0.3205, 0.57, 0.7946], ["Si", 0.8259, 0.0886, 0.8391], ["Si", 0.3044, 0.4295, 0.7751], ["Si", 0.8857, 0.3559, 0.8256], ["N", 0.585, 0.7514, 0.8194], ["O", 0.0171, 0.7165, 0.8556], ["O", 0.8211, 0.838, 0.9099], ["Si", 0.5412, 0.8753, 0.9314], ["O", 0.5937, 0.3099, 0.9273], ["Ta", 0.845, 0.1383, 0.7164], ["N", 0.3231, 0.7416, 0.7283], ["O", 0.6475, 0.5863, 0.9277], ["N", 0.4268, 0.4787, 0.8422], ["O", 0.0292, 0.2241, 0.6981], ["Si", 0.4427, 0.3275, 0.8463], ["O", 0.8958, 0.8335, 0.7712], ["O", 0.1407, 0.3142, 0.8525], ["O", 0.1142, 0.8275, 0.6351], ["O", 0.2046, 0.2934, 0.7953], ["O", 0.6521, 0.3214, 0.6402], ["O", 0.5735, 0.149, 0.6778], ["N", 0.874, 0.764, 0.9594], ["Ta", 0.2491, 0.0379, 0.8889], ["O", 0.4922, 0.872, 0.779], ["Si", 0.5155, 0.3455, 0.6509], ["N", 0.8022, 0.9485, 0.8591], ["Si", 0.4592, 0.5817, 0.8132], ["O", 0.6633, 0.6859, 0.6841], ["Si", 0.779, 0.9442, 0.8949], ["O", 0.8252, 0.3731, 0.6842], ["N", 0.9832, 0.0703, 0.6375], ["O", 0.0991, 0.8857, 0.8132], ["Si", 0.1768, 0.584, 0.8009], ["Ta", 0.5354, 0.3252, 0.7752], ["O", 0.5036, 0.301, 0.8166], ["N", 0.6169, 0.0619, 0.9371], ["O", 0.2579, 0.9202, 0.8599], ["O", 0.8592, 0.5353, 0.8937], ["Si", 0.1626, 0.6855, 0.7391], ["Si", 0.7982, 0.8878, 0.7558], ["O", 0.2247, 0.1523, 0.7022], ["Si", 0.0471, 0.8743, 0.9463], ["N", 0.8743, 0.0958, 0.9124], ["Si", 0.991, 0.7781, 0.6574], ["O", 0.1527, 0.37, 0.6383], ["O", 0.3748, 0.2216, 0.6363], ["Ta", 0.0719, 0.1786, 0.9322], ["O", 0.1682, 0.1466, 0.9038], ["O", 0.0981, 0.5002, 0.6744], ["Si", 0.0938, 0.2891, 0.8186], ["O", 0.8377, 0.7306, 0.6395], ["Si", 0.9154, 0.4902, 0.9214], ["Ta", 0.9055, 0.6239, 0.7496], ["O", 0.755, 0.9563, 0.7812]]}, "structure_after_r2scan": {"lattice_angstrom": [[9.567, 5.524, 0.0], [-9.567, 5.524, 0.0], [0.0, 0.0, 46.842]], "sites_fractional": [["Ga", 0.9986, 0.4985, 0.5935], ["Ga", 0.1595, 0.8336, 0.5986], ["Ga", 0.9943, 0.0075, 0.6013], ["Ga", 0.1668, 0.3336, 0.5987], ["Ga", 0.3311, 0.6604, 0.601], ["Ga", 0.3341, 0.1703, 0.5986], ["Ga", 0.5042, 0.4994, 0.5988], ["Ga", 0.6597, 0.8319, 0.5986], ["Ga", 0.4893, 0.9901, 0.6003], ["Ga", 0.662, 0.3292, 0.5997], ["Ga", 0.8328, 0.6753, 0.5977], ["Ga", 0.826, 0.1684, 0.598], ["N", 0.166, 0.6663, 0.5859], ["N", 0.3271, 0.9988, 0.5859], ["N", 0.1657, 0.1682, 0.5856], ["N", 0.3343, 0.4973, 0.5857], ["N", 0.4915, 0.8268, 0.5844], ["N", 0.5025, 0.3336, 0.5839], ["N", 0.6669, 0.6685, 0.584], ["N", 0.8254, 0.0014, 0.5853], ["N", 0.6572, 0.1625, 0.5855], ["N", 0.8311, 0.502, 0.5874], ["N", 0.996, 0.841, 0.5849], ["N", 0.9986, 0.3322, 0.5843], ["Ga", 0.1691, 0.6684, 0.5435], ["Ga", 0.3333, 0.0004, 0.5441], ["Ga", 0.1665, 0.1664, 0.544], ["Ga", 0.334, 0.5001, 0.544], ["Ga", 0.4991, 0.8326, 0.5437], ["Ga", 0.5001, 0.3335, 0.5432], ["Ga", 0.6661, 0.6671, 0.5432], ["Ga", 0.8322, 0.9994, 0.5439], ["Ga", 0.6644, 0.1653, 0.5439], ["Ga", 0.8312, 0.5001, 0.5434], ["Ga", 0.9996, 0.8355, 0.5436], ["Ga", 0.0002, 0.3317, 0.5426], ["N", 0.0, 0.5, 0.5299], ["N", 0.1667, 0.8333, 0.5299], ["N", 0.0, 0.0, 0.5299], ["N", 0.1667, 0.3333, 0.5299], ["N", 0.3333, 0.6667, 0.5299], ["N", 0.3333, 0.1667, 0.5299], ["N", 0.5, 0.5, 0.5299], ["N", 0.6667, 0.8333, 0.5299], ["N", 0.5, 0.0, 0.5299], ["N", 0.6667, 0.3333, 0.5299], ["N", 0.8333, 0.6667, 0.5299], ["N", 0.8333, 0.1667, 0.5299], ["Ga", 0.0, 0.5, 0.4881], ["Ga", 0.1667, 0.8333, 0.4881], ["Ga", 0.0, 0.0, 0.4881], ["Ga", 0.1667, 0.3333, 0.4881], ["Ga", 0.3333, 0.6667, 0.4881], ["Ga", 0.3333, 0.1667, 0.4881], ["Ga", 0.5, 0.5, 0.4881], ["Ga", 0.6667, 0.8333, 0.4881], ["Ga", 0.5, 0.0, 0.4881], ["Ga", 0.6667, 0.3333, 0.4881], ["Ga", 0.8333, 0.6667, 0.4881], ["Ga", 0.8333, 0.1667, 0.4881], ["N", 0.1667, 0.6667, 0.4744], ["N", 0.3333, 1.0, 0.4744], ["N", 0.1667, 0.1667, 0.4744], ["N", 0.3333, 0.5, 0.4744], ["N", 0.5, 0.8333, 0.4744], ["N", 0.5, 0.3333, 0.4744], ["N", 0.6667, 0.6667, 0.4744], ["N", 0.8333, 1.0, 0.4744], ["N", 0.6667, 0.1667, 0.4744], ["N", 0.8333, 0.5, 0.4744], ["N", 0.0, 0.8333, 0.4744], ["N", 1.0, 0.3333, 0.4744], ["Ga", 0.1667, 0.6667, 0.4326], ["Ga", 0.3333, 1.0, 0.4326], ["Ga", 0.1667, 0.1667, 0.4326], ["Ga", 0.3333, 0.5, 0.4326], ["Ga", 0.5, 0.8333, 0.4326], ["Ga", 0.5, 0.3333, 0.4326], ["Ga", 0.6667, 0.6667, 0.4326], ["Ga", 0.8333, 1.0, 0.4326], ["Ga", 0.6667, 0.1667, 0.4326], ["Ga", 0.8333, 0.5, 0.4326], ["Ga", 0.0, 0.8333, 0.4326], ["Ga", 1.0, 0.3333, 0.4326], ["N", 0.0, 0.5, 0.419], ["N", 0.1667, 0.8333, 0.419], ["N", 0.0, 0.0, 0.419], ["N", 0.1667, 0.3333, 0.419], ["N", 0.3333, 0.6667, 0.419], ["N", 0.3333, 0.1667, 0.419], ["N", 0.5, 0.5, 0.419], ["N", 0.6667, 0.8333, 0.419], ["N", 0.5, 0.0, 0.419], ["N", 0.6667, 0.3333, 0.419], ["N", 0.8333, 0.6667, 0.419], ["N", 0.8333, 0.1667, 0.419], ["Ga", 0.0, 0.5, 0.3772], ["Ga", 0.1667, 0.8333, 0.3772], ["Ga", 0.0, 0.0, 0.3772], ["Ga", 0.1667, 0.3333, 0.3772], ["Ga", 0.3333, 0.6667, 0.3772], ["Ga", 0.3333, 0.1667, 0.3772], ["Ga", 0.5, 0.5, 0.3772], ["Ga", 0.6667, 0.8333, 0.3772], ["Ga", 0.5, 0.0, 0.3772], ["Ga", 0.6667, 0.3333, 0.3772], ["Ga", 0.8333, 0.6667, 0.3772], ["Ga", 0.8333, 0.1667, 0.3772], ["N", 0.1667, 0.6667, 0.3635], ["N", 0.3333, 1.0, 0.3635], ["N", 0.1667, 0.1667, 0.3635], ["N", 0.3333, 0.5, 0.3635], ["N", 0.5, 0.8333, 0.3635], ["N", 0.5, 0.3333, 0.3635], ["N", 0.6667, 0.6667, 0.3635], ["N", 0.8333, 1.0, 0.3635], ["N", 0.6667, 0.1667, 0.3635], ["N", 0.8333, 0.5, 0.3635], ["N", 0.0, 0.8333, 0.3635], ["N", 1.0, 0.3333, 0.3635], ["H", 0.3333, 1.0, 0.3418], ["H", 0.1667, 0.1667, 0.3418], ["H", 0.3333, 0.5, 0.3418], ["H", 0.5, 0.8333, 0.3418], ["H", 0.6667, 0.6667, 0.3418], ["H", 0.6667, 0.1667, 0.3418], ["H", 0.8333, 0.5, 0.3418], ["H", 0.0, 0.8333, 0.3418], ["H", 1.0, 0.3333, 0.3418], ["Ga", 0.0234, 0.5061, 0.9994], ["Ga", 0.1656, 0.8305, 0.0026], ["Ga", 0.009, 0.0029, 0.9981], ["Ga", 0.1802, 0.3346, 0.9967], ["Ga", 0.3214, 0.6577, 0.9997], ["Ga", 0.3443, 0.1579, 1.0], ["Ga", 0.5105, 0.4923, 0.0038], ["Ga", 0.6641, 0.8324, 0.9986], ["Ga", 0.4941, 0.0148, 0.9989], ["Ga", 0.6602, 0.3367, 0.0017], ["Ga", 0.8426, 0.6756, 0.9973], ["Ga", 0.8425, 0.1717, 0.0004], ["N", 0.1696, 0.6704, 0.0176], ["N", 0.3269, 0.9912, 0.0173], ["N", 0.1768, 0.1688, 0.0122], ["N", 0.3437, 0.5011, 0.0125], ["N", 0.4966, 0.8368, 0.0092], ["N", 0.4949, 0.3242, 0.0183], ["N", 0.671, 0.6706, 0.0127], ["N", 0.8349, 0.998, 0.0115], ["N", 0.6747, 0.1719, 0.0128], ["N", 0.8436, 0.5038, 0.0109], ["N", 0.0016, 0.8373, 0.0146], ["N", 0.0126, 0.3344, 0.0131], ["Ga", 0.1665, 0.6676, 0.0572], ["Ga", 0.3321, 0.9991, 0.057], ["Ga", 0.1689, 0.1673, 0.0542], ["Ga", 0.3336, 0.4993, 0.055], ["Ga", 0.4986, 0.8342, 0.0539], ["Ga", 0.4986, 0.3312, 0.0579], ["Ga", 0.6686, 0.6681, 0.0551], ["Ga", 0.8342, 0.9994, 0.0545], ["Ga", 0.6677, 0.1674, 0.055], ["Ga", 0.8362, 0.5018, 0.054], ["Ga", 0.0004, 0.8342, 0.0554], ["Ga", 0.0025, 0.3343, 0.0549], ["N", 0.0, 0.5, 0.0691], ["N", 0.1667, 0.8333, 0.0691], ["N", 0.0, 0.0, 0.0691], ["N", 0.1667, 0.3333, 0.0691], ["N", 0.3333, 0.6667, 0.0691], ["N", 0.3333, 0.1667, 0.0691], ["N", 0.5, 0.5, 0.0691], ["N", 0.6667, 0.8333, 0.0691], ["N", 0.5, 0.0, 0.0691], ["N", 0.6667, 0.3333, 0.0691], ["N", 0.8333, 0.6667, 0.0691], ["N", 0.8333, 0.1667, 0.0691], ["Ga", 0.0, 0.5, 0.1109], ["Ga", 0.1667, 0.8333, 0.1109], ["Ga", 0.0, 0.0, 0.1109], ["Ga", 0.1667, 0.3333, 0.1109], ["Ga", 0.3333, 0.6667, 0.1109], ["Ga", 0.3333, 0.1667, 0.1109], ["Ga", 0.5, 0.5, 0.1109], ["Ga", 0.6667, 0.8333, 0.1109], ["Ga", 0.5, 0.0, 0.1109], ["Ga", 0.6667, 0.3333, 0.1109], ["Ga", 0.8333, 0.6667, 0.1109], ["Ga", 0.8333, 0.1667, 0.1109], ["N", 0.1667, 0.6667, 0.1246], ["N", 0.3333, 1.0, 0.1246], ["N", 0.1667, 0.1667, 0.1246], ["N", 0.3333, 0.5, 0.1246], ["N", 0.5, 0.8333, 0.1246], ["N", 0.5, 0.3333, 0.1246], ["N", 0.6667, 0.6667, 0.1246], ["N", 0.8333, 1.0, 0.1246], ["N", 0.6667, 0.1667, 0.1246], ["N", 0.8333, 0.5, 0.1246], ["N", 0.0, 0.8333, 0.1246], ["N", 1.0, 0.3333, 0.1246], ["Ga", 0.1667, 0.6667, 0.1663], ["Ga", 0.3333, 1.0, 0.1663], ["Ga", 0.1667, 0.1667, 0.1663], ["Ga", 0.3333, 0.5, 0.1663], ["Ga", 0.5, 0.8333, 0.1663], ["Ga", 0.5, 0.3333, 0.1663], ["Ga", 0.6667, 0.6667, 0.1663], ["Ga", 0.8333, 1.0, 0.1663], ["Ga", 0.6667, 0.1667, 0.1663], ["Ga", 0.8333, 0.5, 0.1663], ["Ga", 0.0, 0.8333, 0.1663], ["Ga", 1.0, 0.3333, 0.1663], ["N", 0.0, 0.5, 0.18], ["N", 0.1667, 0.8333, 0.18], ["N", 0.0, 0.0, 0.18], ["N", 0.1667, 0.3333, 0.18], ["N", 0.3333, 0.6667, 0.18], ["N", 0.3333, 0.1667, 0.18], ["N", 0.5, 0.5, 0.18], ["N", 0.6667, 0.8333, 0.18], ["N", 0.5, 0.0, 0.18], ["N", 0.6667, 0.3333, 0.18], ["N", 0.8333, 0.6667, 0.18], ["N", 0.8333, 0.1667, 0.18], ["Ga", 0.0, 0.5, 0.2218], ["Ga", 0.1667, 0.8333, 0.2218], ["Ga", 0.0, 0.0, 0.2218], ["Ga", 0.1667, 0.3333, 0.2218], ["Ga", 0.3333, 0.6667, 0.2218], ["Ga", 0.3333, 0.1667, 0.2218], ["Ga", 0.5, 0.5, 0.2218], ["Ga", 0.6667, 0.8333, 0.2218], ["Ga", 0.5, 0.0, 0.2218], ["Ga", 0.6667, 0.3333, 0.2218], ["Ga", 0.8333, 0.6667, 0.2218], ["Ga", 0.8333, 0.1667, 0.2218], ["N", 0.1667, 0.6667, 0.2354], ["N", 0.3333, 1.0, 0.2354], ["N", 0.1667, 0.1667, 0.2354], ["N", 0.3333, 0.5, 0.2354], ["N", 0.5, 0.8333, 0.2354], ["N", 0.5, 0.3333, 0.2354], ["N", 0.6667, 0.6667, 0.2354], ["N", 0.8333, 1.0, 0.2354], ["N", 0.6667, 0.1667, 0.2354], ["N", 0.8333, 0.5, 0.2354], ["N", 0.0, 0.8333, 0.2354], ["N", 1.0, 0.3333, 0.2354], ["H", 0.3333, 1.0, 0.2572], ["H", 0.1667, 0.1667, 0.2572], ["H", 0.3333, 0.5, 0.2572], ["H", 0.5, 0.8333, 0.2572], ["H", 0.6667, 0.6667, 0.2572], ["H", 0.6667, 0.1667, 0.2572], ["H", 0.8333, 0.5, 0.2572], ["H", 0.0, 0.8333, 0.2572], ["H", 1.0, 0.3333, 0.2572], ["N", 0.8609, 0.2309, 0.8551], ["O", 0.0858, 0.7725, 0.7463], ["O", 0.0408, 0.489, 0.8694], ["O", 0.789, 0.6484, 0.7247], ["Si", 0.4885, 0.5145, 0.876], ["O", 0.6289, 0.0138, 0.7272], ["Ta", 0.3418, 0.3345, 0.7115], ["N", 0.1822, 0.5665, 0.9686], ["O", 0.3922, 0.5194, 0.9022], ["O", 0.8759, 0.9934, 0.7322], ["Si", 0.14, 0.7973, 0.836], ["O", 0.4585, 0.4667, 0.785], ["N", 0.0375, 0.4048, 0.8131], ["N", 0.624, 0.7874, 0.6377], ["Si", 0.7022, 0.7676, 0.8439], ["Ta", 0.2379, 0.4834, 0.9288], ["Si", 0.9266, 0.7745, 0.8012], ["O", 0.7715, 0.2573, 0.7999], ["Si", 0.7373, 0.7378, 0.9381], ["N", 0.7166, 0.4165, 0.7615], ["O", 0.8413, 0.3107, 0.9187], ["O", 0.8241, 0.493, 0.948], ["Si", 0.7299, 0.2681, 0.7673], ["O", 0.5196, 0.383, 0.876], ["N", 0.2077, 0.3364, 0.9551], ["Si", 0.4459, 0.9749, 0.673], ["O", 0.8149, 0.7494, 0.8256], ["Si", 0.6603, 0.4513, 0.9421], ["O", 0.0924, 0.8798, 0.9123], ["O", 0.605, 0.4437, 0.974], ["O", 0.9407, 0.1169, 0.8163], ["N", 0.1447, 0.8077, 0.962], ["Si", 0.0268, 0.3336, 0.8723], ["O", 0.5116, 0.4913, 0.7259], ["O", 0.249, 0.3879, 0.7422], ["O", 0.0787, 0.5844, 0.9234], ["O", 0.1944, 0.7, 0.8216], ["O", 0.2968, 0.44, 0.6844], ["O", 0.636, 0.8038, 0.9531], ["N", 0.3616, 0.7522, 0.9342], ["O", 0.883, 0.1861, 0.9614], ["Si", 0.1858, 0.9917, 0.6898], ["Si", 0.6019, 0.8845, 0.8009], ["O", 0.9116, 0.6286, 0.7915], ["O", 0.8315, 0.2501, 0.7454], ["Si", 0.9607, 0.5006, 0.6891], ["N", 0.2938, 0.9389, 0.686], ["N", 0.4691, 0.9358, 0.6381], ["O", 0.4875, 0.8501, 0.6843], ["O", 0.3889, 0.0625, 0.9122], ["Si", 0.9286, 0.543, 0.8643], ["O", 0.6011, 0.8627, 0.9009], ["Si", 0.7909, 0.1563, 0.9321], ["O", 0.1115, 0.584, 0.7701], ["O", 0.8266, 0.4484, 0.839], ["O", 0.305, 0.1632, 0.8582], ["N", 0.6304, 0.7571, 0.7393], ["Si", 0.1983, 0.7023, 0.9473], ["Ta", 0.9684, 0.1928, 0.6589], ["N", 0.5577, 0.4993, 0.6374], ["O", 0.0242, 0.8835, 0.6809], ["N", 0.992, 0.5424, 0.7236], ["O", 0.6332, 0.6603, 0.8702], ["Ta", 0.4957, 0.8317, 0.7384], ["Si", 0.7202, 0.2204, 0.6636], ["Si", 0.658, 0.6645, 0.6504], ["Si", 0.5079, 0.1356, 0.9378], ["Si", 0.2284, 0.497, 0.6608], ["O", 0.9308, 0.6097, 0.6718], ["N", 0.4569, 0.1265, 0.9716], ["Si", 0.4843, 0.7971, 0.6509], ["O", 0.5588, 0.1601, 0.7691], ["N", 0.0937, 0.3477, 0.9063], ["N", 0.7754, 0.1026, 0.6765], ["O", 0.8386, 0.2496, 0.6348], ["N", 0.3359, 0.6411, 0.642], ["Si", 0.6401, 0.6384, 0.7179], ["O", 0.3808, 0.249, 0.7478], ["O", 0.4764, 0.3304, 0.6848], ["N", 0.0568, 0.0226, 0.9577], ["O", 0.6559, 0.0089, 0.8243], ["N", 0.3055, 0.5539, 0.7948], ["Si", 0.8111, 0.0725, 0.8391], ["Si", 0.2892, 0.4141, 0.775], ["Si", 0.8702, 0.3398, 0.826], ["N", 0.5698, 0.7354, 0.8195], ["O", 0.0038, 0.7024, 0.8554], ["O", 0.8118, 0.8245, 0.9097], ["Si", 0.5337, 0.8645, 0.9314], ["O", 0.5869, 0.2997, 0.9273], ["Ta", 0.8294, 0.125, 0.7164], ["N", 0.3105, 0.722, 0.7287], ["O", 0.6392, 0.5739, 0.9279], ["N", 0.4138, 0.4629, 0.842], ["O", 0.0161, 0.2158, 0.6987], ["Si", 0.4285, 0.3116, 0.846], ["O", 0.8827, 0.8182, 0.7707], ["O", 0.1266, 0.2979, 0.8522], ["O", 0.098, 0.7938, 0.635], ["O", 0.1891, 0.2774, 0.795], ["O", 0.6448, 0.3105, 0.6407], ["O", 0.5644, 0.1367, 0.6783], ["N", 0.8669, 0.7534, 0.9592], ["Ta", 0.2407, 0.0239, 0.8884], ["O", 0.479, 0.856, 0.7787], ["Si", 0.508, 0.3355, 0.6514], ["N", 0.7895, 0.9327, 0.859], ["Si", 0.4443, 0.5655, 0.813], ["O", 0.6523, 0.6727, 0.6844], ["Si", 0.7694, 0.9304, 0.8948], ["O", 0.8178, 0.3524, 0.6851], ["N", 0.9845, 0.0633, 0.6383], ["O", 0.0855, 0.8725, 0.8132], ["Si", 0.1612, 0.567, 0.801], ["Ta", 0.5189, 0.3079, 0.7748], ["O", 0.4895, 0.2849, 0.8164], ["N", 0.6096, 0.0511, 0.937], ["O", 0.2463, 0.9039, 0.8596], ["O", 0.8506, 0.5258, 0.8943], ["Si", 0.15, 0.6684, 0.7395], ["Si", 0.7863, 0.8755, 0.7556], ["O", 0.2105, 0.1374, 0.7014], ["Si", 0.0396, 0.864, 0.9462], ["N", 0.8655, 0.0827, 0.9123], ["Si", 0.9788, 0.7579, 0.6577], ["O", 0.1427, 0.3622, 0.6379], ["O", 0.3683, 0.2123, 0.6363], ["Ta", 0.0638, 0.1661, 0.9317], ["O", 0.159, 0.1332, 0.9037], ["O", 0.0898, 0.4938, 0.674], ["Si", 0.0784, 0.273, 0.8183], ["O", 0.829, 0.7196, 0.6395], ["Si", 0.9079, 0.4779, 0.9212], ["Ta", 0.8925, 0.6074, 0.75], ["O", 0.7418, 0.9401, 0.7815]]}, "definitions": "The barrier for holes is the channel's valence edge less the insulator's, and that for electrons is the insulator's conduction edge less the channel's. By our own rule, the glass's valence edge passes over one filled level for every 20 anions, which in oxides usually puts it 0.2 to 0.7 eV under the highest, and with nitrogen can put it further. Its conduction edge passes over up to as many empty levels that are spread over fewer than ten atoms.", "run_times": ["r²SCAN and HSE06 on the channel's crystal (4 atoms): 11 s on 16 vCPUs (Intel Xeon).", "melt, quench and vibrations of the glass with PET-MAD, 6 runs (113 atoms): 2,374 to 2,473 s each on 4 vCPUs (AMD EPYC).", "r²SCAN relaxation of the glass in the DFT code, 6 runs (113 atoms): 120 to 765 s each on 16 vCPUs (AMD EPYC, Intel Xeon).", "levels of the glass in the DFT code, once with HSE06 and twice with dielectric-dependent PBE0, 6 runs (113 atoms): 198 to 462 s each on 16 vCPUs (AMD EPYC, Intel Xeon).", "melt and quench of the insulator on the channel with PET-MAD, 10 runs (303 atoms): 1,534 to 1,923 s each on 16 vCPUs (AMD EPYC, Intel Xeon).", "r²SCAN relaxation of the stack in the DFT code, 10 runs (393 atoms): 356 to 1,031 s each on 16 vCPUs (AMD EPYC, Intel Xeon)."]}